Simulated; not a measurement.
{"formula": "MgRu5Si4", "space_group": "P4/mmm", "property": "electric field gradients and quadrupole couplings", "method": {"name": "r²SCAN", "program": "dft", "known_error": "In our tests on 74 crystals, 83 quadrupole couplings of various elements lay typically 10% from the measured ones, and within 25% four times in five, though small ones can be far off."}, "notes": ["The gradients are for atoms at rest. Vzz is the tensor's principal value of largest size. A coupling is the size of eQVzz/h, for the isotope's tabulated quadrupole moment Q (Stone, IAEA, INDC(NDS)-0833, 2021). A site's number counts its element's sites in the structure's order."], "structure": {"cell": {"a": 2.929, "c": 14.978}, "sites": [["Mg", "1a", 0, 0, 0], ["Ru", "1d", 0.5, 0.5, 0.5], ["Ru", "2h", 0.5, 0.5, 0.119], ["Ru", "2h", 0.5, 0.5, 0.3085], ["Si", "2g", 0, 0, 0.2021], ["Si", "2g", 0, 0, 0.4012]], "relaxed_in": "r²SCAN", "starting_structure": "a calculated one from the Alexandria database"}, "values": {"sites": {"Mg": {"Vzz_1e21_V_per_m2": 0.7, "asymmetry": 0.0, "Vzz_axis": "along c (towards a neighbouring Si)", "isotope": "25Mg", "quadrupole_coupling_size_MHz": 3.38, "highest_NQR_line_MHz": 1.01}, "Ru1": {"Vzz_1e21_V_per_m2": -2.74, "asymmetry": 0.0, "isotope": "101Ru", "quadrupole_coupling_size_MHz": 30.5, "highest_NQR_line_MHz": 9.14}, "Ru2": {"Vzz_1e21_V_per_m2": 4.32, "asymmetry": 0.0, "isotope": "101Ru", "quadrupole_coupling_size_MHz": 48.1, "highest_NQR_line_MHz": 14.4}, "Ru3": {"Vzz_1e21_V_per_m2": -2.34, "asymmetry": 0.0, "isotope": "101Ru", "quadrupole_coupling_size_MHz": 26.1, "highest_NQR_line_MHz": 7.82}, "Si1": {"Vzz_1e21_V_per_m2": 0.09, "asymmetry": 0.0}, "Si2": {"Vzz_1e21_V_per_m2": 0.21, "asymmetry": 0.0}}}, "ground_state": {"method": "r²SCAN", "program": "dft", "energy_above_hull_meV_per_atom": 37, "magnetic_order": "none"}, "notes_on_the_results": {"notes": ["At Ru1, Ru2, Ru3, Si1 and Si2, a coarser mesh of k-points may change the gradient by up to a quarter, or by 0.04 × 10²¹ V/m² where it is small."]}, "run_times": {"this_property": ["r²SCAN single point with electric field gradients (10 atoms, 3,136 k-points): 16 s on 16 vCPUs (AMD EPYC).", "r²SCAN single point with electric field gradients (10 atoms, 1,350 k-points): 22 s on 4 vCPUs (AMD EPYC).", "Together these used 5.7 vCPU-minutes."]}}